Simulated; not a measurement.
{"formula": "Cu2NpBr6", "space_group": "P2_1/c", "property": "altermagnetism and spin splitting", "method": {"name": "r²SCAN+U+rVV10 (U = 3 eV on Cu)", "program": "dft", "known_error": "Its classing of a given order agreed with a second analysis for all 137 antiferromagnets in our tests, so it is as sure as the calculated order and structure."}, "notes": ["In the calculated order, spins are opposed in all of the Np–Np pairs at 6.55 Å and in none at 6.72 Å. The real crystal's pattern can be another.", "The values leave out spin–orbit coupling.", "The remaining notes are on the crystal's structure and ground state.", "A partly filled 5f shell has several states in r²SCAN, and a calculation can end in one that is up to 0.1 eV per atom above the lowest, with another gap and another ranking of the magnetic orders.", "The moments on neptunium are the spins alone, without the orbital moment, which opposes the spin and is usually as large or larger. The real moments on neptunium, and their order, may be quite different, or they may vanish.", "r²SCAN puts the filled 5f levels of neptunium too high and the empty ones too low, so the real gap may be much wider than r²SCAN's, as it was by 1.5 to 2 eV in our tests of three dioxides.", "r²SCAN+U+rVV10 can choose the wrong magnetic order, or give one to a crystal that really has none."], "caution": "Some of these results are doubtful; see the notes after them.", "structure": {"cell": {"a": 6.55, "b": 6.719, "c": 13.373, "beta": 117.86}, "sites": [["Cu", "4e", 0.551, 0.0996, 0.1058], ["Np", "2a", 0, 0, 0], ["Br", "4e", 0.0582, 0.682, 0.3278], ["Br", "4e", 0.2529, 0.1738, 0.4947], ["Br", "4e", 0.4045, 0.6782, 0.6621]], "relaxed_in": "r²SCAN+U+rVV10 (U = 3 eV on Cu)", "starting_structure": "a calculated one from the Alexandria database"}, "values": {"is_altermagnet": false, "largest_spin_moment_within_a_sphere_μB": 3.01, "best_other_order_less_best_altermagnet_meV_per_magnetic_atom": -0.3}, "ground_state": {"method": "r²SCAN+U+rVV10", "program": "dft", "energy_above_hull_meV_per_atom": 0, "magnetic_order": "antiferromagnetic"}, "notes_on_the_results": {"notes": ["It isn't an altermagnet, since a translation takes one spin's atoms to the other's, which makes the two spins' bands the same at every k-point. Of the orders that were searched, the best altermagnet lies within 0.5 meV per Np of it, which is too close to rank. That compares the best order of each sort on the structure and k-points of the search's rougher runs, and so leaves out what each gains by relaxing.", "The remaining notes are on the crystal's structure and ground state.", "The crystal's relaxation moved far from the starting structure."]}}